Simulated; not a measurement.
{"formula": "Ga3AlP4", "space_group": "I-42m", "property": "phonon spectrum", "method": {"name": "harmonic phonons by finite displacements in r²SCAN", "program": "The DFT code for the forces and phonopy 4.13 for the interpolation, with our own scripts for the force constants and sums", "known_error": "In our tests of r²SCAN on insulators without moments, the highest optical frequency at Γ, without any longitudinal shift, was typically 1.3% from the measured one (91 crystals) and the entropy at 298 K 1.2% (62), with nine in ten within about 6 and 4%, but one soft polar mode was 30% too low."}, "notes": ["The force constants are from frozen waves at 4 distinct wavevectors, on a superlattice that is at least 10 Å across.", "The LO–TO splitting is from Born charges and ε∞ found by perturbation theory with r²SCAN.", "The optical frequencies at Γ are without the shift of the longitudinal modes.", "The sums over the modes are given whether or not the crystal survives to each temperature, and leave out anharmonicity and thermal expansion.", "An instability between the calculated wavevectors could be missed, as could a weak one to a uniform strain.", "The Debye temperature is that of a Debye spectrum with the same mean frequency, and can lie far from the usual one, which rests on the sound waves.", "The dispersion's lines are in the reciprocal axes of the conventional cell, and run from Γ up to the wave that doubles the primitive cell. A point with * is interpolated, which is least sure for the lowest branches, and can make a real mode imaginary. At ζ = 0 the longitudinal modes have their shift for that direction.", "Wavevectors q are in the reciprocal axes of the conventional cell.", "The remaining notes are on the crystal's structure and ground state.", "The gap in r²SCAN is typically 20 to 30% too narrow, by our tests."], "structure": {"cell": {"a": 5.459, "c": 10.918}, "sites": [["Ga", "2a", 0, 0, 0], ["Ga", "4d", 0, 0.5, 0.25], ["Al", "2b", 0, 0, 0.5], ["P", "8i", 0.2503, 0.2503, 0.375]], "relaxed_in": "r²SCAN", "starting_structure": "a calculated one from the Alexandria database"}, "values": {"has_imaginary_modes": false, "highest_frequency_cm-1": 463, "optical_frequencies_at_gamma_cm-1": [115, 115, 126, 152, 161, 161, 250, 250, 285, 324, 333, 353, 353, 356, 356, 367, 369, 387, 428, 428, 445], "highest_longitudinal_frequency_at_gamma_cm-1": 463, "frequencies_at_zone_boundary_cm-1": {"q = (1/2, 1/2, 0)": [84, 84, 91, 94, 98, 115, 138, 152, 202, 229, 260, 271, 345, 347, 349, 352, 352, 365, 366, 374, 385, 428, 428, 448], "q = (0, 0, 1)": [92, 92, 99, 99, 107, 124, 127, 127, 165, 207, 282, 282, 351, 351, 353, 354, 354, 362, 366, 369, 388, 428, 428, 457], "q = (1/2, 0, 1/2)": [94, 107, 110, 116, 121, 131, 156, 161, 176, 214, 243, 246, 334, 336, 350, 351, 352, 365, 366, 385, 386, 423, 444, 446]}, "dispersion_cm-1": {"(ζ, 0, 0)": {"ζ = 0": [0, 0, 0, 115, 115, 126, 152, 161, 161, 250, 250, 285, 324, 333, 353, 356, 356, 367, 369, 370, 387, 428, 445, 453], "ζ = 1/4*": [57, 66, 86, 115, 125, 130, 136, 155, 168, 243, 244, 272, 330, 337, 340, 352, 354, 363, 368, 384, 388, 427, 443, 451], "ζ = 1/2*": [95, 104, 104, 113, 127, 136, 152, 163, 172, 226, 227, 255, 329, 342, 347, 351, 353, 365, 366, 385, 386, 423, 443, 447], "ζ = 3/4*": [99, 102, 107, 109, 112, 129, 136, 139, 177, 209, 254, 271, 338, 350, 353, 353, 354, 365, 369, 375, 383, 428, 437, 447], "ζ = 1": [92, 92, 99, 99, 107, 124, 127, 127, 165, 207, 282, 282, 351, 351, 353, 354, 354, 362, 366, 369, 388, 428, 428, 457]}, "(ζ, ζ, 0)": {"ζ = 0": [0, 0, 0, 115, 115, 126, 152, 161, 161, 250, 250, 285, 324, 333, 353, 356, 356, 367, 369, 370, 387, 428, 445, 453], "ζ = 1/8*": [34, 45, 69, 115, 123, 126, 140, 154, 169, 245, 250, 279, 327, 336, 345, 353, 355, 359, 373, 381, 387, 428, 440, 454], "ζ = 1/4*": [63, 86, 107, 121, 121, 123, 134, 139, 174, 238, 255, 266, 333, 334, 344, 352, 353, 357, 375, 384, 386, 428, 436, 451], "ζ = 3/8*": [83, 94, 97, 102, 112, 119, 127, 152, 185, 237, 260, 266, 334, 343, 350, 352, 352, 365, 369, 375, 386, 428, 433, 447], "ζ = 1/2": [84, 84, 91, 94, 98, 115, 138, 152, 202, 229, 260, 271, 345, 347, 349, 352, 352, 365, 366, 374, 385, 428, 428, 448]}, "(0, 0, ζ)": {"ζ = 0": [0, 0, 0, 115, 115, 126, 152, 161, 161, 250, 250, 288, 324, 333, 353, 353, 356, 356, 367, 387, 390, 428, 428, 463], "ζ = 1/4*": [30, 30, 47, 115, 115, 123, 149, 155, 155, 256, 256, 279, 327, 336, 353, 353, 356, 356, 371, 385, 389, 428, 428, 462], "ζ = 1/2*": [57, 57, 92, 112, 112, 117, 142, 142, 143, 256, 268, 268, 335, 345, 352, 352, 355, 355, 378, 379, 385, 428, 428, 460], "ζ = 3/4*": [79, 79, 106, 106, 110, 122, 131, 131, 146, 228, 278, 278, 345, 351, 351, 354, 354, 356, 370, 377, 386, 428, 428, 458], "ζ = 1": [92, 92, 99, 99, 107, 124, 127, 127, 165, 207, 282, 282, 351, 351, 353, 354, 354, 362, 366, 369, 388, 428, 428, 457]}}, "density_of_states": {"bin_width_cm-1": 25, "percent_of_modes": [0, 0, 1, 7, 13, 9, 4, 2, 2, 5, 6, 0, 0, 12, 18, 8, 0, 11, 1]}, "mean_frequency_cm-1": 266, "mean_frequency_by_element_cm-1": {"Ga": 179, "Al": 318, "P": 317}, "debye_temperature_of_the_mean_frequency_K": 510, "widest_gap_cm-1": 36, "branch_groups": [{"branches": 12, "range_cm-1": [0, 288], "kinetic_energy_percent": {"Ga": 63, "P": 25, "Al": 12}}, {"branches": 9, "range_cm-1": [324, 390], "kinetic_energy_percent": {"P": 83, "Ga": 16}}, {"branches": 3, "range_cm-1": [423, 463], "kinetic_energy_percent": {"P": 50, "Al": 49}}], "zero_point_energy_meV_per_atom": 49.4, "vibrational_free_energy_meV_per_atom": {"50 K": 49, "100 K": 47, "200 K": 35, "298 K": 14, "600 K": -89, "1000 K": -283}, "vibrational_entropy_J_per_K_mol_atoms": {"50 K": 1.7, "100 K": 6.4, "200 K": 16.3, "298 K": 24.2, "600 K": 40.2, "1000 K": 52.7}, "isochoric_heat_capacity_J_per_K_mol_atoms": {"50 K": 4.1, "100 K": 10.1, "200 K": 18.1, "298 K": 21.4, "600 K": 24.0, "1000 K": 24.6}, "isochoric_specific_heat_at_298_K_J_per_g_K": 0.474, "mean_on_site_force_constant_N_per_m": {"Ga": 170, "Al": 186, "P": 204}, "rms_displacement_along_one_axis_at_298_K_Å": {"Ga": 0.083, "Al": 0.082, "P": 0.078}, "rms_displacement_along_one_axis_at_0_K_Å": {"Ga": 0.042, "Al": 0.05, "P": 0.047}, "rms_displacement_by_axis_at_298_K_Å": {"Ga": {"c": 0.083, "perpendicular to c": 0.083}, "Al": {"c": 0.082, "perpendicular to c": 0.083}, "P": {"c": 0.077, "perpendicular to c": 0.078}}}, "ground_state": {"method": "r²SCAN", "program": "dft", "energy_above_hull_meV_per_atom": 3, "magnetic_order": "none"}, "notes_on_the_results": {"notes": ["The zone's boundary is listed only where a wave doubles the cell. The softest mode there has 74% of its kinetic energy on Ga and 26% on P, and moves the atoms mostly perpendicular to c. Ga moves furthest."]}, "run_times": {"this_property": ["r²SCAN single point, 11 runs (8 atoms, 128 k-points): 12 to 18 s each on 4 vCPUs (AMD EPYC), summing to 2.6 min.", "r²SCAN single point, 24 runs (16 atoms, 64 k-points): 9 to 13 s each on 16 vCPUs (AMD EPYC), summing to 4.1 min.", "r²SCAN DFPT permittivity and Born charges with their ground state (8 atoms, 5×5×5 k-mesh, further k-points of its own for the field's response): 18 s on 16 vCPUs (Intel Xeon).", "phonopy, phonon spectrum and thermal properties from given force constants (8 atoms): 2 s on 4 vCPUs (Intel Xeon).", "phonopy, phonon density of states from given force constants (8 atoms): 1 s on 4 vCPUs (AMD EPYC).", "phonopy, phonon dispersion from given force constants (8 atoms): 1 s on 4 vCPUs (AMD EPYC).", "Together these used 81 vCPU-minutes."]}}